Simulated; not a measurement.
{"formula": "Ag3Cd4F12", "space_group": "Im-3", "property": "magnetic ground state among collinear orders", "method": {"name": "r²SCAN", "program": "dft", "known_error": "On oxides and halides that come out as metals without a U in our tests, it told rightly whether a magnet has a net moment or is an antiferromagnet in 25 of 44, and gave moments to 32 of 38 that have no magnetic order. Its competing phases and elements may have used any of our builds. Put on one zero, their energies agreed within 0.13 meV per atom in nine of ten, but about one magnetic run in fifty ended in another state."}, "notes": ["The moments are spins alone, and a site's is that within a sphere whose radius is about 0.4 of its atom's shortest bond.", "Without a U, r²SCAN can turn an insulating oxide or halide with moments into a metal.", "r²SCAN can give a metal moments that are too large, or that the real one lacks, and can choose the wrong order."], "caution": "Some of these results are doubtful; see the notes after them.", "structure": {"cell": {"a": 8.428}, "sites": [["Ag", "6b", 0, 0.5, 0.5], ["Cd", "8c", 0.25, 0.25, 0.25], ["F", "24g", 0, 0.1947, 0.3151]], "relaxed_in": "r²SCAN", "starting_structure": "a calculated one from the Alexandria database"}, "values": {"magnetic_order": "ferromagnetic", "kind_of_order_is_decided_in_this_method": false, "net_moment_μB_per_formula_unit": 1.0, "magnetisation_T": 0.039, "site_moments_μB": {"Ag": 0.22}, "spin_polarisation_at_fermi_level_percent": -100, "whole_band_gap_of_the_insulating_spin_eV": 2.13, "list_of_orders": [{"order": "parallel spins", "energy_meV_per_magnetic_atom": 0}, {"order": "spins opposed in 2/3 of the Ag–Ag pairs at 4.21 Å", "energy_meV_per_magnetic_atom": 0.1}, {"order": "spins opposed in 1/3 of the Ag–Ag pairs at 4.21 Å", "energy_meV_per_magnetic_atom": 2.1}, {"order": "spins opposed in all of the Ag–Ag pairs at 4.21 Å", "energy_meV_per_magnetic_atom": 2.1}]}, "ground_state": {"method": "r²SCAN", "program": "dft", "energy_above_hull_meV_per_atom": 58}, "notes_on_the_results": {"notes": ["By their coarse meshes of k-points, the list's energies can be several meV off.", "The polarisation is averaged over about 0.1 eV, and is negative since it favours the minority spin.", "The magnetic order is undecided, since the lowest states are too close to rank with confidence. One of them has a net moment of 0.3 μB per formula unit, and the values are for another.", "This is the lowest state found from five collinear starts. The list's distances and energies, per Ag, are from rougher runs with fewer k-points, on the structure relaxed from parallel spins. With the full k-points, and relaxed only where that promised a gain, the best other state lies 0.1 meV per Ag higher. The list leaves out the state without moments, which lies at +39.", "It is a half-metal, with its gap in the majority spin."]}}